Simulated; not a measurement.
{"formula": "C12H9BrCl2N2O4", "space_group": "P-1", "property": "electric field gradients and quadrupole couplings", "method": {"name": "r²SCAN+rVV10", "program": "dft", "known_error": "In our tests on 74 crystals, 83 quadrupole couplings of various elements lay typically 10% from the measured ones, and within 25% four times in five, though small ones can be far off."}, "notes": ["The gradients are for atoms at rest. Vzz is the tensor's principal value of largest size. A coupling is the size of eQVzz/h, for the isotope's tabulated quadrupole moment Q (Stone, IAEA, INDC(NDS)-0833, 2021). A site's number counts its element's sites in the structure's order.", "Our tests had no ²H, and no ¹⁴N in a molecule. Where water or a CH₃, NH₃ or NH₄ group turns, a measured coupling is an average, and can be far smaller.", "The remaining notes are on the crystal's structure and ground state.", "In a crystal of molecules, the gap in r²SCAN+rVV10 was typically 35 to 45% narrower than by G₀W₀ in our tests."], "caution": "Some of these results are doubtful; see the notes after them.", "values": {"sites": {"C1": {"Vzz_1e21_V_per_m2": 2.84, "asymmetry": 0.11}, "C2": {"Vzz_1e21_V_per_m2": 2.31, "asymmetry": 0.03}, "C3": {"Vzz_1e21_V_per_m2": -2.72, "asymmetry": 1.0}, "C4": {"Vzz_1e21_V_per_m2": 2.38, "asymmetry": 0.66}, "C5": {"Vzz_1e21_V_per_m2": 5.1, "asymmetry": 0.05}, "C6": {"Vzz_1e21_V_per_m2": 2.8, "asymmetry": 0.13}, "C7": {"Vzz_1e21_V_per_m2": -2.59, "asymmetry": 0.1}, "C8": {"Vzz_1e21_V_per_m2": -3.0, "asymmetry": 0.88}, "C9": {"Vzz_1e21_V_per_m2": 4.8, "asymmetry": 0.06}, "C10": {"Vzz_1e21_V_per_m2": 2.54, "asymmetry": 0.65}, "C11": {"Vzz_1e21_V_per_m2": 1.67, "asymmetry": 0.54}, "C12": {"Vzz_1e21_V_per_m2": 1.5, "asymmetry": 0.5}, "H1": {"Vzz_1e21_V_per_m2": 2.74, "asymmetry": 0.09, "isotope": "2H", "quadrupole_coupling_size_MHz": 0.189, "highest_NQR_line_MHz": 0.146}, "H2": {"Vzz_1e21_V_per_m2": 2.79, "asymmetry": 0.1, "isotope": "2H", "quadrupole_coupling_size_MHz": 0.192, "highest_NQR_line_MHz": 0.149}, "H3": {"Vzz_1e21_V_per_m2": 2.8, "asymmetry": 0.09, "isotope": "2H", "quadrupole_coupling_size_MHz": 0.194, "highest_NQR_line_MHz": 0.15}, "H4": {"Vzz_1e21_V_per_m2": 2.78, "asymmetry": 0.09, "isotope": "2H", "quadrupole_coupling_size_MHz": 0.192, "highest_NQR_line_MHz": 0.149}, "H5": {"Vzz_1e21_V_per_m2": 2.74, "asymmetry": 0.1, "isotope": "2H", "quadrupole_coupling_size_MHz": 0.19, "highest_NQR_line_MHz": 0.147}, "H6": {"Vzz_1e21_V_per_m2": 2.74, "asymmetry": 0.1, "isotope": "2H", "quadrupole_coupling_size_MHz": 0.19, "highest_NQR_line_MHz": 0.147}, "H7": {"Vzz_1e21_V_per_m2": 3.04, "asymmetry": 0.15, "isotope": "2H", "quadrupole_coupling_size_MHz": 0.21, "highest_NQR_line_MHz": 0.165}, "H8": {"Vzz_1e21_V_per_m2": 2.81, "asymmetry": 0.08, "isotope": "2H", "quadrupole_coupling_size_MHz": 0.194, "highest_NQR_line_MHz": 0.15}, "H9": {"Vzz_1e21_V_per_m2": 2.97, "asymmetry": 0.07, "isotope": "2H", "quadrupole_coupling_size_MHz": 0.205, "highest_NQR_line_MHz": 0.158}, "O1": {"Vzz_1e21_V_per_m2": 15.8, "asymmetry": 0.38, "isotope": "17O", "quadrupole_coupling_size_MHz": 9.79, "highest_NQR_line_MHz": 2.86}, "O2": {"Vzz_1e21_V_per_m2": -14.4, "asymmetry": 0.22, "isotope": "17O", "quadrupole_coupling_size_MHz": 8.89, "highest_NQR_line_MHz": 2.64}, "O3": {"Vzz_1e21_V_per_m2": -14.4, "asymmetry": 0.13, "isotope": "17O", "quadrupole_coupling_size_MHz": 8.9, "highest_NQR_line_MHz": 2.66}, "O4": {"Vzz_1e21_V_per_m2": 15.9, "asymmetry": 0.45, "isotope": "17O", "quadrupole_coupling_size_MHz": 9.83, "highest_NQR_line_MHz": 2.84}, "N1": {"Vzz_1e21_V_per_m2": -7.28, "asymmetry": 0.01, "isotope": "14N", "quadrupole_coupling_size_MHz": 3.6, "highest_NQR_line_MHz": 2.7}, "N2": {"Vzz_1e21_V_per_m2": -4.31, "asymmetry": 0.51, "isotope": "14N", "quadrupole_coupling_size_MHz": 2.13, "highest_NQR_line_MHz": 1.87}, "Br": {"Vzz_1e21_V_per_m2": 82.1, "asymmetry": 0.15, "isotope": "79Br", "quadrupole_coupling_size_MHz": 613, "highest_NQR_line_MHz": 308}, "Cl1": {"Vzz_1e21_V_per_m2": 37.6, "asymmetry": 0.08, "Vzz_axis": "towards a neighbouring C", "isotope": "35Cl", "quadrupole_coupling_size_MHz": 74.3, "highest_NQR_line_MHz": 37.2}, "Cl2": {"Vzz_1e21_V_per_m2": 37.4, "asymmetry": 0.1, "Vzz_axis": "towards a neighbouring C", "isotope": "35Cl", "quadrupole_coupling_size_MHz": 73.8, "highest_NQR_line_MHz": 37.0}}}, "structure": {"cell": {"a": 7.483, "b": 8.945, "c": 11.951, "alpha": 76.07, "beta": 77.04, "gamma": 66.21}, "sites": [["C", "2i", 0.026, 0.1621, 0.0937], ["C", "2i", 0.051, 0.0575, 0.8036], ["C", "2i", 0.0512, 0.2199, 0.7443], ["C", "2i", 0.0962, 0.9882, 0.1203], ["C", "2i", 0.1049, 0.4935, 0.2588], ["C", "2i", 0.1639, 0.7809, 0.8477], ["C", "2i", 0.308, 0.1063, 0.3665], ["C", "2i", 0.3359, 0.773, 0.5544], ["C", "2i", 0.34, 0.6644, 0.3938], ["C", "2i", 0.391, 0.8957, 0.7108], ["C", "2i", 0.4476, 0.827, 0.6097], ["C", "2i", 0.4552, 0.0635, 0.2731], ["H", "2i", 0.021, 0.5248, 0.7589], ["H", "2i", 0.1025, 0.4727, 0.3526], ["H", "2i", 0.1642, 0.0974, 0.3875], ["H", "2i", 0.2422, 0.4115, 0.2173], ["H", "2i", 0.2336, 0.7799, 0.3547], ["H", "2i", 0.2637, 0.5848, 0.4474], ["H", "2i", 0.2952, 0.2042, 0.5144], ["H", "2i", 0.4502, 0.6023, 0.3268], ["H", "2i", 0.4534, 0.008, 0.2029], ["O", "2i", 0.0973, 0.6587, 0.2079], ["O", "2i", 0.1697, 0.2454, 0.661], ["O", "2i", 0.1629, 0.7915, 0.5859], ["O", "2i", 0.4463, 0.701, 0.4628], ["N", "2i", 0.2105, 0.912, 0.7847], ["N", "2i", 0.3676, 0.1729, 0.4352], ["Br", "2i", 0.3479, 0.8554, 0.0608], ["Cl", "2i", 0.1453, 0.2828, 0.0055], ["Cl", "2i", 0.3279, 0.5834, 0.8556]], "relaxed_in": "r²SCAN+rVV10", "starting_structure": "a measured one from the Crystallography Open Database"}, "ground_state": {"method": "r²SCAN+rVV10", "program": "dft", "energy_above_hull_meV_per_atom": 327, "magnetic_order": "none"}, "notes_on_the_results": {"notes": ["By Löwdin's projections, Cl1's p orbital along the axis of Vzz holds 1.24 electrons, and the two across it 1.93 each on average; Cl2's p orbital along the axis of Vzz holds 1.24 electrons, and the two across it 1.92 each on average. These counts move charge from anions to cations, so they compare only between sites with like neighbours, and to about 0.03 electron. In our tests such counts followed large changes of a gradient, but not always those of about 10%.", "Where the asymmetry is near 1, Vzz's sign and axis say little."]}, "run_times": {"this_property": ["r²SCAN+rVV10 single point with electric field gradients (60 atoms, 60 k-points): 55 s on 16 vCPUs (Intel Xeon).", "r²SCAN+rVV10 single point (60 atoms, 60 k-points): 82 s on 16 vCPUs (Intel Xeon).", "Together these used 37 vCPU-minutes."]}}